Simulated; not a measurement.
{"formula": "C19H11F3FeO4", "space_group": "P-1", "property": "Bader charges", "method": {"name": "r²SCAN+rVV10, with Bader's analysis of the density", "program": "our DFT code", "known_error": "In our tests on over 100 crystals, our DFT code's and VASP's mean charges of an element differed by 0.01 e in the median, and by about 0.3 e at most, in perchlorates, where our DFT code's match a calculation with all the electrons."}, "notes": ["Sites are numbered by element in the order of the structure's list, and are given only where an element's atoms differ by 0.05 e or more.", "A Bader charge is not an oxidation state: in a salt it's usually smaller, and in an alloy it also counts how the atoms share the space.", "Our own script averages the atoms' charges, and gives any maximum of the density on a bond between two like atoms of a non-metal or metalloid to those atoms.", "The remaining notes are on the crystal's structure and ground state.", "In a crystal of molecules, the gap in r²SCAN+rVV10 was typically 35 to 45% narrower than by G₀W₀ in our tests."], "values": {"mean_charges_e": {"Fe": 0.95, "H": 0.07, "C": 0.26, "O": -1.18, "F": -0.68}, "charges_of_unlike_sites_e": {"H1": 0.08, "H2": 0.12, "H3": 0.07, "H4": 0.07, "H5": 0.05, "H6": 0.09, "H7": 0.08, "H8": 0.05, "H9": 0.05, "H10": 0.07, "H11": 0.09, "C1": 0.69, "C2": -0.16, "C3": -0.13, "C4": -0.01, "C5": -0.03, "C6": 0.02, "C7": -0.02, "C8": -0.03, "C9": -0.02, "C10": -0.02, "C11": -0.03, "C12": -0.01, "C13": -0.01, "C14": -0.05, "C15": -0.02, "C16": 1.0, "C17": 1.81, "C18": 1.01, "C19": 1.01}, "mean_basin_volumes_Å3": {"Fe": 9.1, "H": 6.4, "C": 10.1, "O": 18.7, "F": 15.4}}, "structure": {"cell": {"a": 7.962, "b": 9.284, "c": 11.985, "alpha": 110.52, "beta": 92.76, "gamma": 101.28}, "sites": [["Fe", "2i", 0.239, 0.0607, 0.2001], ["H", "2i", 0.0342, 0.828, 0.2645], ["H", "2i", 0.0261, 0.8712, 0.0193], ["H", "2i", 0.0641, 0.6681, 0.6628], ["H", "2i", 0.1535, 0.1111, 0.6128], ["H", "2i", 0.1632, 0.6451, 0.2036], ["H", "2i", 0.1687, 0.7151, 0.8685], ["H", "2i", 0.2286, 0.5629, 0.4944], ["H", "2i", 0.2811, 0.4113, 0.1194], ["H", "2i", 0.3162, 1.0073, 0.4463], ["H", "2i", 0.3597, 0.7341, 0.3876], ["H", "2i", 0.3482, 0.3263, 0.9088], ["C", "2i", 0.0175, 0.961, 0.7584], ["C", "2i", 0.0313, 0.8909, 0.2039], ["C", "2i", 0.0863, 0.8392, 0.0877], ["C", "2i", 0.0974, 0.8959, 0.649], ["C", "2i", 0.1183, 0.7408, 0.6139], ["C", "2i", 0.1577, 0.6983, 0.0421], ["C", "2i", 0.1658, 0.99, 0.5858], ["C", "2i", 0.191, 0.6106, 0.1115], ["C", "2i", 0.1944, 0.6486, 0.9235], ["C", "2i", 0.2101, 0.682, 0.5192], ["C", "2i", 0.2584, 0.9312, 0.4916], ["C", "2i", 0.2578, 0.4778, 0.0639], ["C", "2i", 0.2624, 0.5159, 0.8768], ["C", "2i", 0.2823, 0.7779, 0.4587], ["C", "2i", 0.2944, 0.4289, 0.946], ["C", "2i", 0.3117, 0.2307, 0.3355], ["C", "2i", 0.2977, 0.4673, 0.7492], ["C", "2i", 0.3366, 0.1037, 0.0817], ["C", "2i", 0.4015, 0.9737, 0.2321], ["O", "2i", 0.014, 0.1174, 0.1707], ["O", "2i", 0.3601, 0.3344, 0.4247], ["O", "2i", 0.3973, 0.1289, 0.0038], ["O", "2i", 0.5037, 0.9099, 0.2492], ["F", "2i", 0.1495, 0.4041, 0.6708], ["F", "2i", 0.3816, 0.5908, 0.7237], ["F", "2i", 0.3933, 0.3583, 0.7203]], "relaxed_in": "r²SCAN+rVV10", "starting_structure": "a measured one from the Crystallography Open Database"}, "ground_state": {"method": "r²SCAN+rVV10", "program": "our DFT code", "energy_above_hull_meV_per_atom": 298, "magnetic_order": "none"}, "notes_on_the_results": {"notes": ["The basins leave out 3% of the cell, where the density is under 0.001 electrons per bohr³.", "The remaining notes are on the crystal's structure and ground state.", "Its volume ends 5% smaller than in the measured structure from which it began. The calculation leaves out thermal and zero-point expansion."]}, "run_times": {"this_property": ["Our DFT code, r²SCAN+rVV10 single point with Bader charges (76 atoms, 60 k-points): 83 s on 16 vCPUs (Intel Xeon)."]}}